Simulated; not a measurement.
{"formula": "Y2Rh3IrP4", "space_group": "P-4m2", "property": "optical response and colour of a metal", "method": {"name": "r²SCAN", "program": "dft", "known_error": "In our tests on 21 metals, its reflectance near 633 nm missed the measured one by 4 percentage points in the median, but by 19 to 28 in copper, TiN and AuAl₂, and in an earlier test by 38 in VN."}, "notes": ["The spectrum is that of independent particles, without local fields or spin–orbit coupling. The free electrons' damping isn't calculated, but taken as 0.1 eV. The transitions between bands are smeared by 0.1 eV, and their lifetimes, which would smooth peaks and dips, are left out.", "A reflectance is a flat surface's at normal incidence, and the colour is that of its mirror reflection in daylight. They and ε are means over polarisations. The film is free-standing and has that mean ε, and the sunlight is AM1.5G. The sphere is far smaller than the wavelength, and a value for a range is a mean over photon energy.", "The lowest plasmon is taken as the first energy at which ε₁ rises through zero with an ε₂ under 2, or under 5 if that zero is sharp. The strongest peak of energy loss can lie far higher. Over 8 eV ε₁ often grazes zero, so the plasmon can be many eV wide, and another zero could have counted. Its energy hasn't been tested against measurement."], "structure": {"cell": {"a": 4.091, "c": 9.488}, "sites": [["Y", "2g", 0, 0.5, 0.2585], ["Rh", "1a", 0, 0, 0], ["Rh", "2g", 0, 0.5, 0.6142], ["Ir", "1b", 0.5, 0.5, 0], ["P", "1c", 0.5, 0.5, 0.5], ["P", "1d", 0, 0, 0.5], ["P", "2g", 0, 0.5, 0.8594]], "relaxed_in": "r²SCAN", "starting_structure": "a calculated one from the Alexandria database"}, "values": {"unscreened_plasma_energy_of_free_electrons_eV": 3.6, "least_unscreened_plasma_energy_over_polarisations_eV": 2.75, "polarisation_of_plasmon_and_onset": "across c", "lowest_plasmon_eV": 19.76, "interband_onset_eV": null, "reflectance_percent": {"450 nm": 43, "550 nm": 47, "633 nm": 48, "650 nm": 50}, "permittivity_at_633_nm": {"ε1": 2.1, "ε2": 17}, "interband_ε2": {"0.5 eV": 42, "0.75 eV": 26, "1 eV": 17, "1.25 eV": 18, "1.5 eV": 19, "2 eV": 16, "3 eV": 14, "5 eV": 8.1}, "colour_CIELAB": {"L*": 73, "a*": 0, "b*": 3, "C*": 3}, "sunlight_absorbed_by_an_opaque_piece_percent": 49, "daylight_through_a_10_nm_film_percent": 29, "width_of_hyperbolic_range_eV": 0.0, "absorption_of_a_small_sphere_in_water_um2_per_um3": {"400 to 700 nm": 14, "700 to 1350 nm": 6.0}, "mean_interband_ε2_from_800_to_2500_nm": 23}, "ground_state": {"method": "r²SCAN", "program": "dft", "energy_above_hull_meV_per_atom": 74, "magnetic_order": "none"}, "notes_on_the_results": {"notes": ["The free electrons' plasma energy is 3.60 eV (4.0 across c and 2.7 along c). The plasmon is given for light polarised across c, where the crystal conducts best. That polarisation's ε₁ first rises through zero at 1.08 eV, but with an ε₂ of 17 that is too damped to count as a plasmon. The lowest zero that is sharp, or has little loss, is the plasmon at 19.76 eV.", "Up to 8 eV, the mean ε₂ of the transitions between bands has a local peak of 23 at 1.7 eV. For light polarised across c, the ε₂ of the transitions between bands is already over 1 at 0.3 eV, the lowest energy that is looked at, so no onset is given. A clear window, in which it stays under 1 just above the plasmon, is looked for only where the plasmon lies under 5 eV.", "At 633 nm, by axis, ε is 3.6 + 14i across c and −0.71 + 22i along c. Depending on the polarisation, it reflects 44% across c and 56% along c, a contrast of 12 points.", "The absorption of a small sphere of it in water has no strong, clear peak between 0.5 and 5 eV, but rises to 50 μm² per μm³ by 5 eV. The sphere's plasmon needs ε₁ near −3.5 and a small ε₂.", "From 0.66 eV to 1.07 eV, ε₁ is negative for one polarisation and positive for another, and that is the widest of several such stretches. But to count as hyperbolic it has to be larger in size than ε₂ in both, and no such range is 0.05 eV wide. Within that stretch it comes nearest at 0.98 eV, where ε is −4.5 + 17i across c and 5.6 + 23i along c."]}, "run_times": {"this_property": ["r²SCAN single point with independent-particle optics (10 atoms, 384 k-points, 192-point k-mesh for the optics, 135 bands, k·p interpolation between the k-points): 78 s on 4 vCPUs (AMD EPYC)."]}}